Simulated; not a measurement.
{"material": "amorphous Nb₂O₅", "defect": "interstitial B", "method": "These results are calculated by density functional theory, in the hybrid HSE06 unless a key names another functional. The film is modelled by 6 periodic cells, with no surface, which were chosen from 8 for a low energy and a wide gap. First the learned potential PET-MAD-S 1.6 quenched them from the melt at about 60 K/ps, with springs to keep hot anions from pairing. r²SCAN then aged each by keeping whichever of over 100 local disturbances lowered it, and r²SCAN+rVV10 relaxed it to zero stress. Plain r²SCAN then relaxed its atoms once more. Each site is a random hollow of a cell. The film only relaxes about the defect, and isn't melted or annealed with it, so an impurity that was there during growth may be bonded otherwise. The search can move the defect by a bond or more, and to another place at each charge. Our plane-wave PAW DFT code relaxed each charge at fixed volume and spin, first in r²SCAN (500 eV) from distorted starts and from the neighbouring charges' structures, and then in HSE06 (450 eV) from the best of those, at Γ. Spin–orbit coupling and zero-point motion are left out. Charged cells have Kumagai and Oba's correction, and vertical levels that of Gake et al., both in our own code, with the film's dielectric constants from perturbation theory in r²SCAN, at Γ in one to three of its cells. A carrier that is trapped away from the defect gets a point charge of its own, even in a neutral cell. With a distant carrier the correction is rough, and can be off by more than the error stated below.", "known_error": "In our tests, mostly on vacancies, H and main-group guests in oxides and nitrides, a site's thermodynamic level in HSE06 moved by 0.05 eV in VASP at the same structures (root mean square), by 0.2 in a cell four times as large, and by 0.2 with 60% more starts, which moved a mean of six sites by 0.1. Most hardly moved, and a few by 1 eV or more. Those starts moved HSE06's vertical levels by 0.4 eV, and formation energies in both HSE06 and r²SCAN by 0.2, apart from two sites in Si₃N₄. Where we compared them, HSE06's gaps of such cells lay from about 1.5 eV under measured ones (SiO₂ and AlN) to about 1 over (Nb₂O₅), so whether a level near an edge is in a real film's gap isn't settled.", "check_against_measurements": "In HSE06, eleven vertical levels in amorphous oxides were 0.9 eV from measured absorption, photoemission and detrapping energies (root mean square), which misses our bar of 0.6, though an absorption also has the attraction that these leave out. The error in a change was 1.2 eV, against 2.1 for predicting none. HSE06's thermodynamic levels in two silicate glasses failed against redox potentials in melts: under 80% of pairs were in order, and changes were worse than predicting none. A melt compensates each charge and these cells don't, and the errors follow the defect's charge, by about 1 eV for each unit.", "warnings": ["Some of these results are doubtful; see the notes after them."], "definitions": "A level is the Fermi level at which two relaxed charges are equal in energy, whatever barrier lies between them. A vertical level keeps the atoms of its first charge, and has no attraction between electron and hole. Each method's edges are its own highest filled and lowest empty levels of the same cell with nothing added. They can be tail states, and they and the film's own traps can lie on the miscoordinated atoms that a fast quench leaves. U is the level at which a charge gains an electron less that at which it loses one. It is given only at sites where every carrier is on or beside the defect, and the spin on the B changes in both steps with no bond between anions made or broken, so its mean needn't be the difference of the mean levels. A carrier counts as spread if under about half of it lies in a sphere of 15 atoms' volume. So small a cell can't hold a shallow, hydrogen-like state. A state with no unpaired electron is spin-restricted. Each method has its own state of each charge, which is the lowest that it found, except that one with a spread carrier has to be 0.7 eV lower to count, and one with a carrier trapped elsewhere 0.5 eV. Charges that weren't tried can be lower, as the film itself can trap further carriers. A bond is any contact within 0.45 Å of the covalent radii's sum that no third atom bridges at over 80°. But two cations, or two anions, that have two N or O neighbours in common count as bonded only if they share a filled orbital near the gap. Formation energies have the Fermi level at the method's own valence edge, and exchange atoms with α-rhombohedral B. They leave out what the glass itself gained, where undoing the defect shows a gain. If the B held all the change, its formal valence would be the charge. An atom's spin or share is that in its Voronoi cell. Where a state lists contacts between the film's cations, two that have an N or O neighbour in common appear only if they share a filled orbital near the gap. A real bond can be missing from that list.", "charges_tried": ["+3", "+2", "+1"], "site": "6 of 6", "place_angstrom": [3.82, 4.72, 6.19], "the_host_cells_atoms_by_number_of_bonds_in_r2scan": {"Nb": {"5": 9, "6": 20, "7": 1}, "O": {"2": 53, "3": 22}}, "structure_before_relaxing_made_from_the_r2scan_host": {"lattice_angstrom": [[11.808, 0.078, 0.172], [0.081, 12.061, 0.189], [0.17, 0.193, 11.564]], "positions_angstrom": {"Nb1": [1.4, 2.1, 8.36], "Nb2": [10.5, 6.53, 1.92], "Nb3": [9.65, 1.28, 10.69], "Nb4": [4.35, 5.59, 1.29], "Nb5": [10.53, -0.18, 7.41], "Nb6": [2.66, 8.62, 11.53], "Nb7": [7.25, 11.59, 5.54], "Nb8": [3.78, 3.42, 11.04], "Nb9": [8.13, 6.07, 8.19], "Nb10": [0.38, 10.86, 0.09], "Nb11": [7.42, 11.78, 2.17], "Nb12": [10.66, 3.67, 7.76], "Nb13": [3.9, 12.07, 6.89], "Nb14": [3.47, 6.8, 9.14], "Nb15": [1.7, 10.19, 8.16], "Nb16": [0.68, 6.82, 7.58], "Nb17": [5.21, 10.24, 10.02], "Nb18": [7.76, 9.81, 8.14], "Nb19": [9.31, 5.23, 4.68], "Nb20": [3.85, 11.84, 0.8], "Nb21": [2.68, 10.87, 4.25], "Nb22": [6.18, 6.66, 3.49], "Nb23": [5.4, 8.5, 6.5], "Nb24": [10.26, 8.27, 10.38], "Nb25": [0.39, 8.08, 4.06], "Nb26": [10.78, 11.49, 3.69], "Nb27": [6.91, 3.83, 10.69], "Nb28": [8.99, 3.09, 1.9], "Nb29": [7.23, 8.33, 1.03], "Nb30": [9.76, 2.01, 5.07], "O31": [9.65, 0.31, 9.01], "O32": [8.76, 11.16, 7.08], "O33": [6.53, 8.37, 2.99], "O34": [4.56, 5.55, 3.13], "O35": [7.86, 4.0, 0.78], "O36": [9.3, 9.25, 8.92], "O37": [8.95, 4.15, 8.1], "O38": [3.13, 1.52, 7.48], "O39": [3.54, 11.09, 2.6], "O40": [8.52, 8.05, 11.17], "O41": [2.12, 8.45, 7.82], "O42": [8.92, 11.32, 3.78], "O43": [4.06, 8.52, 9.94], "O44": [11.63, 10.32, 7.73], "O45": [5.38, 2.93, 10.02], "O46": [1.07, 11.57, 3.88], "O47": [8.59, 12.14, 0.4], "O48": [10.52, 1.47, 3.41], "O49": [10.65, 0.1, 5.48], "O50": [1.2, 9.24, 1.0], "O51": [8.76, 3.35, 3.97], "O52": [7.39, 7.77, 7.79], "O53": [10.42, 3.85, 5.63], "O54": [1.55, 10.18, 10.07], "O55": [5.68, 9.51, 8.2], "O56": [1.85, -0.2, 0.31], "O57": [0.6, 7.28, 5.76], "O58": [7.88, 1.55, 2.22], "O59": [11.63, 7.89, 9.05], "O60": [11.06, 9.59, 4.28], "O61": [0.93, 3.16, 7.03], "O62": [9.0, 7.5, 2.02], "O63": [0.61, 0.41, 8.04], "O64": [2.15, 5.81, 8.1], "O65": [5.83, 7.07, 5.28], "O66": [11.31, 5.48, 7.65], "O67": [4.27, 9.58, 5.63], "O68": [11.33, 2.8, 9.3], "O69": [7.06, 9.7, 6.09], "O70": [6.43, 11.58, 3.91], "O71": [2.22, 11.02, 6.42], "O72": [6.16, 9.24, 11.4], "O73": [7.09, 10.8, 9.58], "O74": [10.04, 2.34, 0.6], "O75": [3.72, 12.33, 5.03], "O76": [10.76, 6.7, 0.09], "O77": [7.69, 5.64, 3.65], "O78": [3.58, 10.91, 8.48], "O79": [8.21, 2.59, 10.23], "O80": [10.92, 9.77, 11.18], "O81": [10.13, 4.73, 2.36], "O82": [9.44, 6.61, 9.2], "O83": [2.89, 4.44, 0.81], "O84": [3.63, 1.73, 0.57], "O85": [8.56, 5.84, 6.23], "O86": [6.29, 6.77, 12.87], "O87": [10.43, 6.61, 4.22], "O88": [5.85, 12.08, 6.72], "O89": [8.09, 1.23, 5.4], "O90": [7.86, 10.03, 1.57], "O91": [5.8, 11.97, 1.4], "O92": [12.19, 7.25, 2.57], "O93": [4.55, 7.18, 7.61], "O94": [3.89, 10.16, 11.7], "O95": [3.44, 7.24, 1.1], "O96": [5.35, 4.08, 0.52], "O97": [11.53, 12.59, 11.05], "O98": [1.99, 9.0, 4.07], "O99": [11.13, 11.21, 1.91], "O100": [4.16, 5.46, 10.14], "O101": [2.41, 2.93, 9.84], "O102": [6.97, 5.29, 9.54], "O103": [1.99, 7.28, 10.41], "O104": [4.86, 12.02, 10.57], "O105": [10.28, 1.85, 7.01], "B106": [3.82, 4.72, 6.19]}}, "gap_in_hse06_ev": 4.32, "gap_in_r2scan_ev": 3.23, "levels": [{"charges": "+3/+2", "above_valence_edge_in_hse06_ev": 3.7, "below_conduction_edge_in_hse06_ev": 0.62, "above_valence_edge_in_r2scan_ev": 3.03, "notes_on_hse06": ["Here the spin changes on the atoms beside the B, and hardly on the B itself."]}, {"charges": "+2/+1", "above_valence_edge_in_hse06_ev": 3.62, "below_conduction_edge_in_hse06_ev": 0.7, "above_valence_edge_in_r2scan_ev": 2.72, "notes_on_hse06": ["Here a carrier lies mainly on the film's atoms beyond the defect's first neighbours at charge +1, in a trap that the film has anyway or that the defect made."]}, {"charges": "+3/+1", "above_valence_edge_in_hse06_ev": 3.66, "below_conduction_edge_in_hse06_ev": 0.66, "above_valence_edge_in_r2scan_ev": 2.87, "notes_on_hse06": ["Here a carrier lies mainly on the film's atoms beyond the defect's first neighbours at charge +1, in a trap that the film has anyway or that the defect made."]}], "vertical_levels": [{"from_charge": "+2", "to_charge": "+3", "above_valence_edge_in_hse06_ev": 2.3, "below_conduction_edge_in_hse06_ev": 2.02}], "states_in_hse06": [{"charge": "+3", "unpaired_electrons": 0, "lowest_of_the_charges_tried_at_fermi_levels": "below 3.66 eV", "formation_energy_in_r2scan_ev": -8.45, "correction_included_in_hse06_ev": 0.28, "bonds_of_the_added_B": "O at 1.31, O at 1.40, O at 1.42 Å", "unpaired_electrons_tried_in_either_method": [0], "starts": {"HSE06": 2, "r²SCAN": 11}, "largest_force_ev_per_angstrom": 0.037, "relaxed_positions_of_atoms_that_moved_over_0.15_angstrom": {"Nb1": [1.45, 2.1, 8.18], "Nb2": [10.32, 6.42, 2.08], "Nb3": [9.49, 1.0, 10.78], "Nb4": [3.99, 5.4, 1.1], "Nb6": [2.49, 8.64, 11.19], "Nb7": [7.27, 11.78, 5.75], "Nb8": [3.83, 3.21, 10.88], "Nb9": [8.19, 6.08, 8.46], "Nb12": [10.83, 3.78, 7.82], "Nb13": [3.87, 12.15, 6.75], "Nb14": [3.63, 6.68, 9.0], "Nb15": [1.71, 10.33, 8.0], "Nb16": [0.78, 7.04, 7.74], "Nb17": [5.35, 9.96, 10.08], "Nb19": [8.74, 5.09, 4.91], "Nb20": [3.85, 11.7, 0.73], "Nb21": [2.67, 11.04, 4.16], "Nb22": [5.4, 6.15, 3.86], "Nb23": [5.52, 8.81, 6.32], "Nb24": [10.19, 8.34, 10.52], "Nb25": [0.41, 8.29, 4.26], "Nb26": [10.84, 11.63, 3.64], "Nb27": [6.98, 3.72, 10.77], "Nb28": [9.08, 2.96, 1.91], "Nb29": [7.11, 8.14, 1.24], "O33": [5.81, 7.72, 4.76], "O34": [3.97, 5.2, 2.89], "O35": [7.85, 3.83, 0.85], "O37": [9.19, 4.31, 8.39], "O38": [3.17, 1.62, 7.26], "O39": [3.51, 10.99, 2.47], "O40": [8.55, 8.38, 11.37], "O41": [2.11, 8.63, 7.54], "O42": [9.1, 11.32, 3.39], "O43": [4.16, 8.32, 9.72], "O44": [11.61, 10.44, 7.6], "O45": [5.52, 2.78, 10.08], "O46": [1.13, 11.82, 3.79], "O47": [8.51, 11.76, 0.49], "O50": [1.16, 9.03, 0.83], "O52": [7.5, 7.79, 7.98], "O53": [10.15, 3.94, 5.81], "O54": [1.57, 10.01, 9.94], "O56": [1.94, -0.32, 0.05], "O57": [0.3, 7.44, 5.93], "O59": [11.56, 8.05, 9.0], "O60": [11.1, 9.79, 4.41], "O61": [0.93, 3.13, 6.84], "O62": [8.58, 7.06, 2.01], "O64": [2.68, 5.97, 7.3], "O65": [4.06, 5.8, 5.28], "O66": [11.69, 5.49, 7.95], "O67": [4.36, 9.94, 5.66], "O68": [11.59, 2.87, 9.23], "O70": [6.62, 11.66, 4.07], "O71": [2.18, 11.15, 6.25], "O72": [6.1, 8.86, 11.39], "O73": [7.17, 10.57, 9.69], "O74": [9.96, 2.06, 0.6], "O75": [3.79, 12.41, 4.88], "O76": [10.74, 6.97, 0.34], "O77": [6.87, 5.16, 4.18], "O78": [3.49, 11.05, 8.33], "O79": [8.21, 2.4, 10.32], "O81": [10.26, 4.59, 2.01], "O82": [9.5, 6.68, 9.47], "O83": [2.72, 4.2, 0.55], "O84": [3.66, 1.57, 0.45], "O85": [8.21, 5.74, 6.53], "O86": [5.93, 7.05, 13.61], "O87": [9.73, 6.33, 4.16], "O88": [5.85, 12.21, 6.81], "O89": [8.14, 1.37, 5.45], "O90": [7.28, 9.67, 2.1], "O92": [11.83, 7.27, 2.98], "O93": [4.64, 7.11, 7.19], "O94": [3.81, 9.91, 11.59], "O95": [3.16, 6.98, 0.55], "O96": [5.31, 4.21, 0.42], "O98": [2.04, 9.11, 4.16], "O99": [11.42, 11.21, 1.91], "O100": [4.16, 5.25, 9.91], "O101": [2.57, 2.8, 9.64], "O102": [7.01, 5.24, 9.7], "O103": [1.93, 7.01, 9.65], "O104": [5.0, 11.72, 10.63], "B106": [3.77, 6.26, 6.48]}}, {"charge": "+2", "unpaired_electrons": 1, "carriers": "on or beside the defect", "formation_energy_in_r2scan_ev": -5.42, "correction_included_in_hse06_ev": 0.14, "bonds_of_the_added_B": "O at 1.32, O at 1.39, O at 1.41 Å", "atoms_with_most_spin": [{"atom": "Nb14", "spin": 0.76, "from_the_added_atom_angstrom": 2.6, "bonds": "O at 1.80, O at 1.98, O at 1.99, O at 2.08, O at 2.16 Å"}], "unpaired_electrons_tried_in_either_method": [1], "starts": {"HSE06": 2, "r²SCAN": 20}, "largest_force_ev_per_angstrom": 0.037, "relaxed_positions_of_atoms_that_moved_over_0.15_angstrom": {"Nb1": [1.45, 2.13, 8.15], "Nb2": [10.32, 6.45, 2.09], "Nb3": [9.52, 1.0, 10.79], "Nb4": [3.97, 5.34, 1.05], "Nb6": [2.51, 8.55, 11.12], "Nb7": [7.27, 11.79, 5.72], "Nb8": [3.84, 3.15, 10.9], "Nb9": [8.19, 6.08, 8.47], "Nb12": [10.85, 3.83, 7.8], "Nb13": [3.87, 12.2, 6.72], "Nb14": [3.74, 6.61, 9.01], "Nb15": [1.7, 10.39, 8.01], "Nb16": [0.84, 7.07, 7.82], "Nb17": [5.3, 9.94, 10.07], "Nb19": [8.73, 5.1, 4.91], "Nb20": [3.85, 11.62, 0.75], "Nb21": [2.66, 11.05, 4.17], "Nb22": [5.4, 6.18, 3.84], "Nb23": [5.49, 8.84, 6.3], "Nb24": [10.18, 8.36, 10.51], "Nb25": [0.4, 8.3, 4.32], "Nb27": [6.97, 3.71, 10.8], "Nb28": [9.1, 2.98, 1.92], "Nb29": [7.11, 8.15, 1.22], "O33": [5.79, 7.77, 4.71], "O34": [3.99, 5.22, 2.86], "O35": [7.88, 3.86, 0.85], "O37": [9.2, 4.31, 8.37], "O38": [3.18, 1.68, 7.23], "O39": [3.56, 10.94, 2.51], "O40": [8.52, 8.33, 11.34], "O41": [2.06, 8.71, 7.49], "O42": [9.07, 11.33, 3.44], "O43": [4.03, 8.46, 9.67], "O44": [11.6, 10.48, 7.6], "O45": [5.52, 2.77, 10.06], "O46": [1.13, 11.81, 3.75], "O47": [8.53, 11.76, 0.5], "O50": [1.12, 8.98, 0.71], "O52": [7.5, 7.78, 8.0], "O53": [10.16, 3.96, 5.79], "O54": [1.54, 10.11, 9.92], "O56": [1.91, -0.34, 0.17], "O57": [0.33, 7.43, 5.96], "O59": [11.54, 8.07, 9.01], "O60": [11.09, 9.8, 4.46], "O61": [0.93, 3.16, 6.8], "O62": [8.59, 7.1, 2.02], "O64": [2.72, 6.01, 7.3], "O65": [4.06, 5.83, 5.26], "O66": [11.72, 5.52, 7.98], "O67": [4.33, 9.97, 5.63], "O68": [11.62, 2.91, 9.22], "O70": [6.59, 11.68, 4.05], "O71": [2.17, 11.23, 6.23], "O72": [6.07, 8.84, 11.37], "O73": [7.15, 10.56, 9.67], "O74": [9.99, 2.09, 0.6], "O75": [3.79, 12.45, 4.85], "O76": [10.73, 6.98, 0.35], "O77": [6.86, 5.18, 4.17], "O78": [3.5, 11.11, 8.3], "O79": [8.21, 2.4, 10.35], "O81": [10.26, 4.62, 2.03], "O82": [9.51, 6.66, 9.46], "O83": [2.7, 4.12, 0.61], "O84": [3.66, 1.51, 0.44], "O85": [8.18, 5.73, 6.54], "O86": [5.96, 7.07, 13.59], "O87": [9.71, 6.36, 4.18], "O88": [5.86, 12.23, 6.78], "O89": [8.15, 1.38, 5.44], "O90": [7.28, 9.7, 2.06], "O92": [11.81, 7.29, 3.01], "O93": [4.68, 7.15, 7.15], "O94": [3.78, 9.9, 11.62], "O95": [3.16, 6.97, 0.57], "O98": [2.03, 9.12, 4.19], "O99": [11.37, 11.15, 1.92], "O100": [4.17, 5.25, 10.1], "O101": [2.57, 2.79, 9.63], "O102": [7.01, 5.23, 9.72], "O103": [1.94, 7.13, 9.65], "O104": [4.98, 11.71, 10.63], "B106": [3.79, 6.3, 6.47]}}, {"charge": "+1", "unpaired_electrons": 0, "carriers": "some trapped elsewhere in the film", "lowest_of_the_charges_tried_at_fermi_levels": "above 3.66 eV", "formation_energy_in_r2scan_ev": -2.7, "correction_included_in_hse06_ev": 0.09, "bonds_of_the_added_B": "O at 1.33, O at 1.36, O at 1.42 Å", "shortest_new_or_shortened_unbridged_contacts_between_the_films_cations": ["Nb14–Nb16 at 2.63 Å"], "trapped_pairs": [{"what": "a pair of electrons", "mainly_on": [{"atom": "Nb14", "share": 0.32, "from_the_added_atom_angstrom": 2.6, "bonds": "O at 1.79, O at 2.02, O at 2.02, O at 2.10, O at 2.18, O at 2.51, Nb at 2.63 Å"}, {"atom": "Nb16", "share": 0.3, "from_the_added_atom_angstrom": 3.5, "bonds": "O at 1.85, O at 1.94, O at 2.06, O at 2.08, O at 2.17, O at 2.25, Nb at 2.63 Å"}]}], "unpaired_electrons_tried_in_either_method": [0, 2], "starts": {"HSE06": 3, "r²SCAN": 26}, "largest_force_ev_per_angstrom": 0.029, "relaxed_positions_of_atoms_that_moved_over_0.15_angstrom": {"Nb1": [1.51, 2.05, 8.16], "Nb2": [10.3, 6.6, 2.12], "Nb3": [9.55, 1.12, 10.77], "Nb4": [4.03, 5.52, 1.11], "Nb6": [2.51, 8.62, 11.18], "Nb7": [7.39, 11.75, 5.53], "Nb8": [3.77, 3.34, 10.84], "Nb9": [8.18, 6.13, 8.32], "Nb12": [10.9, 3.77, 7.83], "Nb13": [3.98, 12.09, 6.74], "Nb14": [3.47, 6.76, 8.79], "Nb15": [1.74, 10.32, 8.06], "Nb16": [0.99, 6.92, 7.93], "Nb17": [5.2, 10.09, 9.99], "Nb19": [8.93, 5.08, 4.86], "Nb20": [3.75, 11.78, 0.7], "Nb22": [5.64, 6.15, 3.77], "Nb23": [5.58, 8.81, 6.24], "Nb25": [0.43, 8.21, 4.4], "Nb30": [9.92, 2.05, 5.14], "O33": [5.9, 7.76, 4.62], "O34": [4.12, 5.24, 2.89], "O35": [7.67, 3.9, 0.78], "O36": [9.25, 9.38, 9.05], "O37": [9.27, 4.37, 8.32], "O38": [3.25, 1.54, 7.32], "O40": [8.45, 8.14, 11.29], "O41": [2.19, 8.6, 7.66], "O43": [4.04, 8.47, 9.71], "O47": [8.51, 11.94, 0.48], "O50": [1.12, 9.07, 0.8], "O51": [8.92, 3.32, 3.91], "O52": [7.56, 7.83, 7.81], "O53": [10.3, 3.93, 5.78], "O57": [0.4, 7.38, 6.01], "O59": [11.54, 8.08, 9.11], "O60": [11.08, 9.72, 4.53], "O61": [0.98, 3.07, 6.82], "O62": [8.65, 7.39, 2.18], "O64": [2.8, 5.99, 6.96], "O65": [4.57, 5.59, 5.3], "O66": [11.89, 5.39, 8.16], "O67": [4.39, 9.93, 5.59], "O68": [11.61, 2.79, 9.22], "O69": [7.23, 9.8, 6.0], "O70": [6.45, 11.73, 3.97], "O71": [2.24, 11.12, 6.31], "O72": [6.08, 9.1, 11.32], "O76": [10.71, 7.02, 0.37], "O77": [7.17, 5.21, 3.9], "O80": [10.84, 9.92, 11.15], "O81": [10.01, 4.77, 2.07], "O82": [9.46, 6.69, 9.38], "O83": [2.72, 4.33, 0.57], "O84": [3.6, 1.68, 0.4], "O85": [8.15, 5.62, 6.42], "O86": [6.02, 7.06, 13.46], "O87": [9.88, 6.44, 4.29], "O89": [8.21, 1.36, 5.43], "O90": [7.39, 9.85, 1.92], "O92": [11.89, 7.28, 3.02], "O93": [4.75, 7.16, 7.07], "O94": [3.76, 10.04, 11.57], "O95": [3.23, 7.14, 0.7], "O96": [5.24, 4.4, 0.21], "O98": [2.05, 9.08, 4.24], "O100": [3.86, 5.25, 9.67], "O101": [2.5, 2.81, 9.65], "O103": [1.85, 7.25, 9.89], "O104": [4.87, 11.87, 10.59], "B106": [4.0, 6.19, 6.35]}}], "notes_on_the_results": {"warnings": ["A later check found that this learned potential's quench tends to leave Nb₂O₅ too open. We haven't tested how that affects the defects."]}}